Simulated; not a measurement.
{"formula": "Ca(OH)2", "space_group": "P-3m1", "property": "the elastic constants, and the bulk, shear and Young's moduli", "method": {"name": "small strains, starting from the crystal as relaxed in SCAN", "program": "VASP 6.6.1", "run_in": "SCAN", "as_run": ["VASP strained the relaxed crystal, in SCAN."], "by_quantity": ["bulk modulus: SCAN, Hill's mean"], "in_general": "The cell is strained slightly along each independent direction, its atoms are relaxed, and the elastic constants are read from the stresses, in the ground state's own method and magnetic order. The moduli are Hill's means for a dense polycrystal at 0 K. They say how a perfect crystal gives at first, and nothing of when it yields or breaks. Our DFT code, VASP or ABINIT gives the forces and stresses, and our own scripts fit the constants to them. Outside our DFT code they also relax the atoms, and they correct VASP's stress for its cutoff."}, "notes": ["VASP strained the relaxed crystal, in SCAN."], "structure": {"cell": {"a": 3.572, "c": 4.795}, "sites": [["Ca", "1a", 0, 0, 0], ["O", "2d", "1/3", "2/3", 0.2383], ["H", "2d", "1/3", "2/3", 0.4389]], "relaxed_in": "SCAN", "starting_structure": "a measured one from the Crystallography Open Database"}, "values": {"bulk_modulus_in_GPa": 46, "shear_modulus_in_GPa": 33, "Young's_modulus_in_GPa": 80}, "notes_on_the_results": {"notes": ["Elastic constants in GPa (atoms relaxed under strains of about 1%, x along a and y in the plane of a and b): C₁₁ = 123, C₁₂ = 35.6, C₁₃ = 19.5, C₃₃ = 57.3, C₄₄ = 28.3, C₁₄ = −9.3.", "A polycrystal, by Hill's mean: bulk modulus 46.4 GPa, shear modulus 33.1 GPa, Young's modulus 80.2 GPa, Poisson's ratio 0.21."]}, "run_times": {"this_calculation": ["The learned potential PET-OMat, finite-difference Hessian to precondition DFT's relaxation, 5 runs (5 atoms): 10 to 18 s each on 4 vCPUs (AMD EPYC), summing to 78 s.", "VASP, SCAN relaxation in a fixed cell for the elastic constants, 5 runs (5 atoms, 384 k-points): from 41 s (1 step) to 4.1 min (6 steps) on 4 vCPUs (AMD EPYC), summing to 14 min.", "Together these used 61 vCPU-minutes."]}}